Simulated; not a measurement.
{"formula": "Pt2In3", "space_group": "P-3m1", "property": "lattice thermal conductivity", "of": {"temperature_K": 600}, "method": {"name": "the phonons' Boltzmann equation with three-phonon, four-phonon and isotope scattering but none by electrons, and wave-like tunnelling between branches, on forces from r²SCAN", "program": "The DFT code, phono3py 4.13 and FourPhonon 1.3, with our own scripts for the force constants", "known_error": "In our tests near 300 K, some in PBEsol, crystals that were too anharmonic for this method or had imaginary modes came out at 0.3 to 4 times the measured value."}, "notes": ["In r²SCAN the crystal has no gap, or one of under 0.1 eV. Heat that electrons carry, which is most of a good metal's, is left out, and so is their scattering of phonons. In our test, InAs, InSb and black phosphorus, whose calculated gaps are under 0.1 eV, came within 13% of their measured conductivities. Cu, TiC and θ-TaN came within 15% of the lattice's part in published calculations that have that scattering, but W was 4 times as high. Al was about 2 to 3.5 times as high as published even without it.", "The supercells' electrons are smeared by 0.2 eV, which weakens any anomaly that comes from the Fermi surface.", "Wavevectors q are in the reciprocal axes of the conventional cell.", "The values leave out spin–orbit coupling."], "caution": "Some of these results are doubtful; see the notes after them.", "values": {"conductivity_W_per_m_K": null}, "structure": {"cell": {"a": 4.566, "c": 5.569}, "sites": [["Pt", "2d", "1/3", "2/3", 0.1623], ["In", "1a", 0, 0, 0], ["In", "2d", "1/3", "2/3", 0.6504]], "relaxed_in": "r²SCAN", "starting_structure": "a calculated one from the Materials Project"}, "ground_state": {"method": "r²SCAN", "program": "dft", "energy_above_hull_meV_per_atom": 14, "magnetic_order": "none"}, "notes_on_the_results": {"notes": ["The conductivity isn't settled at 600 K, since in displacements as large as thermal motion's the cubic forces are 31.7% of the harmonic ones, and we trust this perturbation theory only up to 30%. The fitted force constants give no imaginary phonon.", "Its phonons' widths are on average 8.1% of their frequencies, where we trust this perturbation theory only up to 8%. The solution itself came to 1.01 W/(m K), as a mean over directions. That and the figures below may be far off, and count as no values. In our tests, crystals that were too anharmonic mostly came out at 0.4 to 0.9 times their measured conductivities, but CuI at 4 times. The force constants were fitted to the forces in 114 randomly displaced supercells, without the long-range forces of Born charges, which need a gap.", "By direction, the solution came to 1.00 W/(m K) in the plane of a and b, and 1.05 along c.", "The heat capacity is 2.05 MJ/(m³ K). In displacements as large as classical thermal motion's, the cubic forces are 32% of the harmonic ones. The strongest bonds set that figure, which says little of a loosely held atom. Over all the modes, most of which carry little heat, the phonons' widths are on average 8.1% of their frequencies. Four-phonon collisions make 16% of the scattering of those that carry the heat.", "Half of the heat is carried by phonons below 35 cm⁻¹, and nine tenths below 83, in a spectrum that reaches 188. Half is carried by free paths of over 12 nm, in modes that hold 0.62% of the heat capacity. Half is carried by phonons that are faster than 1.8 km/s, and half by those that live longer than 5.3 ps. These medians follow whichever modes still carry the heat, so more scattering can raise them.", "By frequency, in steps of 20 cm⁻¹ from zero, the shares of the heat are 20, 35, 24, 10, 6 and 2%, with 4% above 120. By branch, counted from the lowest at each wavevector, the first 6 carry 28, 24, 29, 1, 8 and 2%, and the other 9 together 7%.", "These are the 8 modes with the largest shares of the heat on this mesh of 2,475 wavevectors, each with its number of equivalent wavevectors, its frequency, speed and lifetime, and their joint share: branch 3 at q = (1/15, 0, 0), ×6, 21 cm⁻¹, 3.7 km/s, 20 ps, 5.7%; branch 2 at q = (1/15, 0, 0), ×6, 11 cm⁻¹, 2.0 km/s, 60 ps, 4.9%; branch 3 at q = (1/15, 0, 1/11), ×6, 30 cm⁻¹, 3.8 km/s, 18 ps, 4.5%; branch 1 at q = (0, 1/15, 1/11), ×6, 14 cm⁻¹, 1.8 km/s, 62 ps, 3.5%; branch 1 at q = (1/15, 0, 0), ×6, 10 cm⁻¹, 1.8 km/s, 45 ps, 2.9%; branch 3 at q = (0, 1/15, 1/11), ×6, 31 cm⁻¹, 3.8 km/s, 11 ps, 2.8%; branch 2 at q = (0, 0, 1/11), ×2, 11 cm⁻¹, 1.9 km/s, 73 ps, 2.0%; branch 1 at q = (0, 0, 1/11), ×2, 11 cm⁻¹, 1.9 km/s, 73 ps, 2.0%. The modes nearest Γ also stand for the longer waves that the mesh misses, so their shares, and those of the lowest frequencies, depend on the mesh. The four-phonon rates are sampled at random, so the lifetime and share of a mode that is scattered mostly that way can be far off.", "It would be 17% higher without four-phonon scattering, the same with one isotope of each element, and the same by relaxation times. Tunnelling between modes gives 14% of it, or 0.14 W/(m K), which is left out of the shares of the heat above. Tunnelling isn't calculated again for any figure in grains, with one isotope or without four-phonon scattering. Our own correction for the longest sound waves, which phono3py's mesh samples poorly, gives 12% of the conductivity. In grains of 100 nm, whose walls scatter every phonon, it is 0.82 W/(m K), or 81% as much.", "At 600 K its phonons are strongly damped. Heat then also shifts their frequencies, which is left out, and can change the value by a third or more.", "A separate calculation of its harmonic spectrum, by frozen waves, found no imaginary mode at its own wavevectors."]}, "run_times": {"this_property": ["Drawing of randomly displaced supercells: 1 s on 4 vCPUs (Intel Xeon).", "r²SCAN single point, 118 runs: from 10 s (20 atoms, 48 k-points) to 53 s (30 atoms, 36 k-points) on 16 vCPUs, summing to 42 min.", "phono3py and FourPhonon, phonon Boltzmann transport with three-phonon scattering and randomly sampled four-phonon processes, after a fit of force constants to given forces (5 atoms, 2,475 three-phonon q-points): 3.0 min on 16 vCPUs (AMD EPYC).", "Together these used 12 vCPU-hours."]}}